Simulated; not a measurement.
{"formula": "SrEuI4", "space_group": "P2/m", "property": "band gap", "method": {"name": "HSE06, without phonons or spin–orbit coupling, but for the values that name the coupling", "program": "our DFT code", "known_error": "In our tests on three rock-salt chalcogenides of divalent europium, HSE06's gap was 1 to 1.5 eV narrower than the measured one, and we have no test on its other compounds."}, "notes": ["With divalent europium this gap depends on the code: VASP's is usually about 0.3 eV narrower than our DFT code's.", "That is with the moments along c, and is only an estimate, since a magnet's band edges may be other states in the two methods.", "The remaining notes are on the crystal's structure and ground state.", "r²SCAN can make the volume of a compound of divalent Eu 5% too small.", "r²SCAN puts europium's filled 4f states too high, so the real gap may be much wider than r²SCAN's.", "r²SCAN+rVV10 can choose the wrong magnetic order, or give one to a crystal that really has none."], "caution": "The crystal's structure or ground state is in some doubt; see the notes after the results.", "values": {"band_gap_eV": 3.2, "gap_type": "direct", "valence_top_at": "Γ", "conduction_bottom_at": "Γ", "least_direct_gap_eV": 3.2, "band_gap_with_spin_orbit_eV": 2.91}, "structure": {"cell": {"a": 7.477, "b": 4.708, "c": 8.162, "beta": 111.32}, "sites": [["Sr", "1a", 0, 0, 0], ["Eu", "1f", 0, 0.5, 0.5], ["I", "2m", 0.2582, 0, 0.7497], ["I", "2n", 0.2592, 0.5, 0.2561]], "relaxed_in": "r²SCAN+rVV10", "starting_structure": "a calculated one from the Alexandria database"}, "ground_state": {"method": "r²SCAN+rVV10", "program": "our DFT code", "energy_above_hull_meV_per_atom": 14, "band_gap_eV": 1.17, "band_gap_with_spin_orbit_eV": 0.88, "magnetic_order": "ferromagnetic", "kind_of_order_is_decided_in_this_method": false}, "notes_on_the_results": {"notes": ["Both edges belong to the majority spin.", "The gap with spin–orbit coupling is HSE06's, less the 0.29 eV that the coupling takes from the gap in r²SCAN+rVV10 on this structure.", "The remaining notes are on the crystal's structure and ground state.", "The magnetic order is undecided, since the lowest states are too close to rank with confidence.", "The gap depends on the order: in r²SCAN+rVV10 and on the same k-points, another state, with opposed spins and no net moment, has a gap that is 0.10 eV wider."]}, "run_times": {"this_property": ["Our DFT code, HSE06 single point with band energies (6 atoms, 45 k-points, bands at 9 k-points, spin-polarised): 42 s on 16 vCPUs (Intel Xeon)."]}}